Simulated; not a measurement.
{"formula": "Hg2Ge2AsP3", "space_group": "C2", "property": "band gap", "method": {"name": "HSE06, without phonons or spin–orbit coupling, but for the values that name the coupling", "program": "dft"}, "notes": ["The change that spin–orbit coupling makes to the gap is from HSE06 made self-consistent with it.", "The remaining notes are on the crystal's structure and ground state.", "The ground state's two gaps alone don't show whether spin–orbit coupling has inverted the bands."], "structure": {"cell": {"a": 12.421, "b": 5.773, "c": 5.803, "beta": 117.37}, "sites": [["Hg", "4c", 0.1303, 0, 0.8684], ["Ge", "4c", 0.1263, 0.4854, 0.38], ["As", "2a", 0, 0.7164, 0], ["P", "2b", 0, 0.2701, 0.5], ["P", "4c", 0.2494, 0.2365, 0.282]], "relaxed_in": "r²SCAN", "starting_structure": "a calculated one from the Open Quantum Materials Database"}, "values": {"band_gap_eV": 0.49, "gap_type": "direct", "valence_top_at": "Γ", "conduction_bottom_at": "Γ", "least_direct_gap_eV": 0.49, "band_gap_with_spin_orbit_eV": 0.47, "least_direct_gap_with_spin_orbit_eV": 0.47}, "ground_state": {"method": "r²SCAN", "program": "dft", "energy_above_hull_meV_per_atom": 22, "band_gap_eV": 0.09, "band_gap_with_spin_orbit_eV": 0.08, "magnetic_order": "none"}, "notes_on_the_results": {"on_the_method": {"known_error": "In our tests on 27 semiconductors to which it gave under 1 eV, HSE06 missed the measured gap by 0.2 eV on average."}}, "run_times": {"this_property": ["HSE06 single point, 2 runs (8 atoms): 12 s (60 k-points) and 20 s (75 k-points) on 16 vCPUs (AMD EPYC).", "HSE06 single point with band energies, 2 runs (8 atoms, bands at 5 k-points): 27 s (60 k-points) and 35 s (75 k-points) on 16 vCPUs (AMD EPYC).", "HSE06+SOC single point (8 atoms, 60 k-points): 1.9 min on 16 vCPUs (AMD EPYC).", "HSE06+SOC single point with band energies (8 atoms, 60 k-points, bands at 5 k-points): 4.3 min on 16 vCPUs (Intel Xeon).", "Together these used 2.1 vCPU-hours."]}}